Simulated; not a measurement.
{"formula": "Ti6AlSb2", "space_group": "P-62m", "property": "Bader charges", "method": {"name": "r²SCAN, with Bader's analysis of the density", "program": "our DFT code", "known_error": "In our tests on over 100 crystals, our DFT code's and VASP's mean charges of an element differed by 0.01 e in the median, and by about 0.3 e at most, in perchlorates, where our DFT code's match a calculation with all the electrons."}, "notes": ["Sites are numbered by element in the order of the structure's list, and are given only where an element's atoms differ by 0.05 e or more.", "A Bader charge is not an oxidation state: in a salt it's usually smaller, and in an alloy it also counts how the atoms share the space.", "Our own script averages the atoms' charges, and gives any maximum of the density on a bond between two like atoms of a non-metal or metalloid to those atoms.", "Electrons between the atoms, as in an electride, count as an atom's unless the density has a maximum there.", "The values leave out spin–orbit coupling."], "values": {"mean_charges_e": {"Ti": 0.93, "Al": -1.86, "Sb": -1.87}, "charges_of_unlike_sites_e": {"Ti1": 0.99, "Ti2": 0.87}, "mean_basin_volumes_Å3": {"Ti": 13.5, "Al": 22.8, "Sb": 30.7}}, "structure": {"cell": {"a": 7.088, "c": 3.792}, "sites": [["Ti", "3f", 0.3952, 0, 0], ["Ti", "3g", 0.7619, 0, 0.5], ["Al", "1a", 0, 0, 0], ["Sb", "2d", "1/3", "2/3", 0.5]], "relaxed_in": "r²SCAN", "starting_structure": "a calculated one from the Open Quantum Materials Database"}, "ground_state": {"method": "r²SCAN", "program": "our DFT code", "energy_above_hull_meV_per_atom": 45, "magnetic_order": "none"}, "run_times": {"this_property": ["Our DFT code, r²SCAN single point with Bader charges (9 atoms, 637 k-points): 35 s on 4 vCPUs (AMD EPYC)."]}}